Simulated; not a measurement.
{"formula": "CaCuAl", "space_group": "P-62m", "property": "electric field gradients and quadrupole couplings", "method": {"name": "r²SCAN", "program": "dft", "known_error": "In our tests on 74 crystals, 83 quadrupole couplings of various elements lay typically 10% from the measured ones, and within 25% four times in five, though small ones can be far off."}, "notes": ["The gradients are for atoms at rest. Vzz is the tensor's principal value of largest size. A coupling is the size of eQVzz/h, for the isotope's tabulated quadrupole moment Q (Stone, IAEA, INDC(NDS)-0833, 2021). A site's number counts its element's sites in the structure's order."], "caution": "Some of these results are doubtful; see the notes after them.", "structure": {"cell": {"a": 7.018, "c": 4.168}, "sites": [["Ca", "3f", 0.4156, 0, 0], ["Cu", "1a", 0, 0, 0], ["Cu", "2d", "1/3", "2/3", 0.5], ["Al", "3g", 0.7705, 0, 0.5]], "relaxed_in": "r²SCAN", "starting_structure": "a calculated one from the Alexandria database"}, "values": {"sites": {"Ca": {"Vzz_1e21_V_per_m2": 1.17, "asymmetry": 0.44, "isotope": "43Ca", "quadrupole_coupling_size_MHz": 1.15, "highest_NQR_line_MHz": 0.242}, "Cu1": {"Vzz_1e21_V_per_m2": -3.55, "asymmetry": 0.0, "Vzz_axis": "along c", "isotope": "63Cu", "quadrupole_coupling_size_MHz": 18.9, "highest_NQR_line_MHz": 9.43}, "Cu2": {"Vzz_1e21_V_per_m2": 6.5, "asymmetry": 0.0, "Vzz_axis": "along c", "isotope": "63Cu", "quadrupole_coupling_size_MHz": 34.6, "highest_NQR_line_MHz": 17.3}, "Al": {"Vzz_1e21_V_per_m2": -0.27, "asymmetry": 0.35, "isotope": "27Al", "quadrupole_coupling_size_MHz": 0.971, "highest_NQR_line_MHz": 0.285}}}, "ground_state": {"method": "r²SCAN", "program": "dft", "energy_above_hull_meV_per_atom": 47, "magnetic_order": "none"}, "notes_on_the_results": {"notes": ["By Löwdin's projections, Cu1's d orbitals hold 9.70 electrons, and dxy + dx²−y² − (dxz + dyz)/2 − dz² is +0.05, with z along the axis of Vzz; Cu2's d orbitals hold 9.76 electrons, and dxy + dx²−y² − (dxz + dyz)/2 − dz² is +0.01, with z along the axis of Vzz. These counts move charge from anions to cations, so they compare only between sites with like neighbours, and to about 0.03 electron. A positive imbalance makes Vzz more positive, but uneven p orbitals, which aren't counted, often outweigh it.", "At Ca and Al, a coarser mesh of k-points may change the gradient by up to a quarter, or by 0.04 × 10²¹ V/m² where it is small.", "The remaining notes are on the crystal's structure and ground state.", "Another structure of this formula, one built by analogy with a form of CaAuAl, in space group Pnma, lies 42 meV per atom below the crystal."]}, "run_times": {"this_property": ["r²SCAN single point with electric field gradients (9 atoms, 2,880 k-points): 15 s on 16 vCPUs (AMD EPYC).", "r²SCAN single point with electric field gradients (9 atoms, 1,215 k-points): 52 s on 4 vCPUs (Intel Xeon).", "r²SCAN single point (9 atoms, 588 k-points): 42 s on 4 vCPUs (Intel Xeon).", "Together these used 10 vCPU-minutes."]}}